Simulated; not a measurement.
{"material": "amorphous Nb₀.₆Hf₀.₄O₁.₉₇N₀.₂₂ on GaN", "family": "amorphous insulators on GaN and silicon carbide", "design": {"channel": "GaN", "host": "Nb", "guest": "Hf", "share": 0.4, "nitrogen": 0.1}, "what": "one periodic stack of amorphous Nb₀.₆Hf₀.₄O₁.₉₇N₀.₂₂ and GaN(0001), with two interfaces", "formula": "Ga120Hf13Nb20H18N128O73", "method": "Quenched from the melt with the learned potential PET-MAD, and partly relaxed in r²SCAN with the channel's inner planes held. The barriers use this stack's line-up, HSE06 edges for the channel, and dielectric-dependent PBE0 edges for the vibrating glass. The channel is two mirrored halves, whose backs are capped with hydrogen and face each other across a gap.", "check_against_measurements": {"summary": "Barriers for holes were compared with 18 photoemission values from three groups, mostly of simple oxides on GaN. A change of insulator within one group's values was 0.63 eV off, against 1.03 eV for predicting no change, but among the metal oxides alone it was hardly better than predicting no change. Barriers for electrons failed the same check (1.6 eV off, no better than no change), and oxynitrides, the interface's own dipole and the other properties are unchecked.", "properties": {"barrier for holes": {"bar": "missed, with an error in a change of 0.63 eV, where 0.5 was allowed and predicting no change gives 1.03", "least_change_taken_as_resolved": "0.65 eV"}}, "failed": {"barrier for electrons": "an error in a change of 1.63 eV, against a bar of 0.50 and 1.60 for predicting no change"}}, "known_limit": "Against 12 measured cases on GaN and SiC, ten of this method's conduction edges were within about 0.8 eV, as often high as low. MgO's was about 3 eV too low, and that of an oxide of Al and Ti 1.5 eV too high. So a change in the barrier for electrons between insulators was no better than predicting none.", "caveats": ["By our own rule, a cell is partly crystallised if its cations' strongest Bragg peak is over half a perfect crystal's. Glassy ones have 0.15 to 0.4 of it, and some lie between.", "The hybrid's gaps of these glasses can miss those of real films by about 2 eV either way. Silica's is 9.9 eV against a measured 8.9 (Afanas'ev and Stesmans, 2000), and MgO's barriers on GaN are 2.3 eV for holes and 0.1 for electrons, against a measured 1.2 and 2.8 (Supardan and colleagues, 2019)."], "quench_ps": 13.8, "partly_crystallised": false, "strongest_bragg_peak_of_the_cations": 0.243, "barriers_ev": {"electrons": 0.443, "holes": 0.713}, "r2scan_gap_at_one_k_point_ev": 2.154, "largest_force_left_ev_angstrom": 0.106, "structure_from_learned_potential": {"lattice_angstrom": [[9.567, 5.524, 0.0], [-9.567, 5.524, 0.0], [0.0, 0.0, 47.305]], "sites_fractional": [["Ga", 0.002, 0.5012, 0.5946], ["Ga", 0.1625, 0.8306, 0.5918], ["Ga", 0.0027, 0.0041, 0.5922], ["Ga", 0.1636, 0.3352, 0.59], ["Ga", 0.332, 0.6655, 0.5949], ["Ga", 0.3334, 0.1736, 0.5922], ["Ga", 0.5045, 0.4955, 0.5961], ["Ga", 0.6612, 0.831, 0.5952], ["Ga", 0.4964, 0.0, 0.5853], ["Ga", 0.673, 0.3368, 0.5965], ["Ga", 0.8321, 0.6645, 0.5943], ["Ga", 0.8281, 0.1782, 0.5949], ["N", 0.1681, 0.6664, 0.5796], ["N", 0.3288, 0.0016, 0.5801], ["N", 0.1657, 0.1688, 0.578], ["N", 0.3369, 0.503, 0.5802], ["N", 0.4969, 0.8325, 0.5794], ["N", 0.501, 0.333, 0.5788], ["N", 0.6661, 0.6668, 0.5813], ["N", 0.8297, 0.0046, 0.5831], ["N", 0.6593, 0.1672, 0.5781], ["N", 0.8377, 0.5024, 0.5804], ["N", 0.9966, 0.8331, 0.5789], ["N", 0.9975, 0.3356, 0.5788], ["Ga", 0.1666, 0.6654, 0.5386], ["Ga", 0.3311, 0.0006, 0.5375], ["Ga", 0.1668, 0.1669, 0.5375], ["Ga", 0.3351, 0.5009, 0.5389], ["Ga", 0.4994, 0.831, 0.5377], ["Ga", 0.501, 0.3342, 0.5386], ["Ga", 0.6663, 0.6656, 0.5393], ["Ga", 0.8325, 0.0009, 0.5396], ["Ga", 0.6676, 0.1694, 0.5373], ["Ga", 0.834, 0.5002, 0.5391], ["Ga", 0.9987, 0.8325, 0.5381], ["Ga", 0.9995, 0.3342, 0.5381], ["N", 0.0, 0.5, 0.5247], ["N", 0.1667, 0.8333, 0.5247], ["N", 0.0, 0.0, 0.5247], ["N", 0.1667, 0.3333, 0.5247], ["N", 0.3333, 0.6667, 0.5247], ["N", 0.3333, 0.1667, 0.5247], ["N", 0.5, 0.5, 0.5247], ["N", 0.6667, 0.8333, 0.5247], ["N", 0.5, 0.0, 0.5247], ["N", 0.6667, 0.3333, 0.5247], ["N", 0.8333, 0.6667, 0.5247], ["N", 0.8333, 0.1667, 0.5247], ["Ga", 0.0, 0.5, 0.4833], ["Ga", 0.1667, 0.8333, 0.4833], ["Ga", 0.0, 0.0, 0.4833], ["Ga", 0.1667, 0.3333, 0.4833], ["Ga", 0.3333, 0.6667, 0.4833], ["Ga", 0.3333, 0.1667, 0.4833], ["Ga", 0.5, 0.5, 0.4833], ["Ga", 0.6667, 0.8333, 0.4833], ["Ga", 0.5, 0.0, 0.4833], ["Ga", 0.6667, 0.3333, 0.4833], ["Ga", 0.8333, 0.6667, 0.4833], ["Ga", 0.8333, 0.1667, 0.4833], ["N", 0.1667, 0.6667, 0.4698], ["N", 0.3333, 1.0, 0.4698], ["N", 0.1667, 0.1667, 0.4698], ["N", 0.3333, 0.5, 0.4698], ["N", 0.5, 0.8333, 0.4698], ["N", 0.5, 0.3333, 0.4698], ["N", 0.6667, 0.6667, 0.4698], ["N", 0.8333, 1.0, 0.4698], ["N", 0.6667, 0.1667, 0.4698], ["N", 0.8333, 0.5, 0.4698], ["N", 0.0, 0.8333, 0.4698], ["N", 1.0, 0.3333, 0.4698], ["Ga", 0.1667, 0.6667, 0.4284], ["Ga", 0.3333, 1.0, 0.4284], ["Ga", 0.1667, 0.1667, 0.4284], ["Ga", 0.3333, 0.5, 0.4284], ["Ga", 0.5, 0.8333, 0.4284], ["Ga", 0.5, 0.3333, 0.4284], ["Ga", 0.6667, 0.6667, 0.4284], ["Ga", 0.8333, 1.0, 0.4284], ["Ga", 0.6667, 0.1667, 0.4284], ["Ga", 0.8333, 0.5, 0.4284], ["Ga", 0.0, 0.8333, 0.4284], ["Ga", 1.0, 0.3333, 0.4284], ["N", 0.0, 0.5, 0.4149], ["N", 0.1667, 0.8333, 0.4149], ["N", 0.0, 0.0, 0.4149], ["N", 0.1667, 0.3333, 0.4149], ["N", 0.3333, 0.6667, 0.4149], ["N", 0.3333, 0.1667, 0.4149], ["N", 0.5, 0.5, 0.4149], ["N", 0.6667, 0.8333, 0.4149], ["N", 0.5, 0.0, 0.4149], ["N", 0.6667, 0.3333, 0.4149], ["N", 0.8333, 0.6667, 0.4149], ["N", 0.8333, 0.1667, 0.4149], ["Ga", 0.0, 0.5, 0.3735], ["Ga", 0.1667, 0.8333, 0.3735], ["Ga", 0.0, 0.0, 0.3735], ["Ga", 0.1667, 0.3333, 0.3735], ["Ga", 0.3333, 0.6667, 0.3735], ["Ga", 0.3333, 0.1667, 0.3735], ["Ga", 0.5, 0.5, 0.3735], ["Ga", 0.6667, 0.8333, 0.3735], ["Ga", 0.5, 0.0, 0.3735], ["Ga", 0.6667, 0.3333, 0.3735], ["Ga", 0.8333, 0.6667, 0.3735], ["Ga", 0.8333, 0.1667, 0.3735], ["N", 0.1667, 0.6667, 0.36], ["N", 0.3333, 1.0, 0.36], ["N", 0.1667, 0.1667, 0.36], ["N", 0.3333, 0.5, 0.36], ["N", 0.5, 0.8333, 0.36], ["N", 0.5, 0.3333, 0.36], ["N", 0.6667, 0.6667, 0.36], ["N", 0.8333, 1.0, 0.36], ["N", 0.6667, 0.1667, 0.36], ["N", 0.8333, 0.5, 0.36], ["N", 0.0, 0.8333, 0.36], ["N", 1.0, 0.3333, 0.36], ["H", 0.3333, 1.0, 0.3384], ["H", 0.1667, 0.1667, 0.3384], ["H", 0.3333, 0.5, 0.3384], ["H", 0.5, 0.8333, 0.3384], ["H", 0.6667, 0.6667, 0.3384], ["H", 0.6667, 0.1667, 0.3384], ["H", 0.8333, 0.5, 0.3384], ["H", 0.0, 0.8333, 0.3384], ["H", 1.0, 0.3333, 0.3384], ["Ga", 0.9931, 0.4974, 0.9969], ["Ga", 0.1658, 0.8358, 0.0002], ["Ga", 0.9966, 0.0019, 0.0009], ["Ga", 0.1674, 0.3394, 0.0008], ["Ga", 0.3283, 0.667, 0.9998], ["Ga", 0.3309, 0.1698, 0.0016], ["Ga", 0.4998, 0.5027, 0.0013], ["Ga", 0.6635, 0.8332, 0.9995], ["Ga", 0.4998, 0.0042, 0.001], ["Ga", 0.665, 0.3359, 0.001], ["Ga", 0.8338, 0.6684, 0.0004], ["Ga", 0.8322, 0.1672, 0.0002], ["N", 0.1606, 0.6649, 0.0122], ["N", 0.3321, 0.0029, 0.0144], ["N", 0.164, 0.1699, 0.0138], ["N", 0.3331, 0.504, 0.0143], ["N", 0.4956, 0.8337, 0.0127], ["N", 0.4974, 0.3354, 0.0139], ["N", 0.6665, 0.669, 0.0135], ["N", 0.8299, 0.0002, 0.0138], ["N", 0.6668, 0.1681, 0.0141], ["N", 0.8331, 0.5019, 0.0138], ["N", 0.0007, 0.8379, 0.014], ["N", 0.9985, 0.3349, 0.013], ["Ga", 0.1653, 0.6658, 0.0541], ["Ga", 0.333, 0.0001, 0.0552], ["Ga", 0.1661, 0.167, 0.0551], ["Ga", 0.3333, 0.5006, 0.0551], ["Ga", 0.4994, 0.8331, 0.0545], ["Ga", 0.5, 0.3336, 0.0552], ["Ga", 0.6673, 0.6674, 0.0548], ["Ga", 0.8329, 0.0001, 0.0549], ["Ga", 0.667, 0.1668, 0.055], ["Ga", 0.8343, 0.5006, 0.0546], ["Ga", 0.0004, 0.834, 0.0549], ["Ga", 0.9997, 0.334, 0.0544], ["N", 0.0, 0.5, 0.0684], ["N", 0.1667, 0.8333, 0.0684], ["N", 0.0, 0.0, 0.0684], ["N", 0.1667, 0.3333, 0.0684], ["N", 0.3333, 0.6667, 0.0684], ["N", 0.3333, 0.1667, 0.0684], ["N", 0.5, 0.5, 0.0684], ["N", 0.6667, 0.8333, 0.0684], ["N", 0.5, 0.0, 0.0684], ["N", 0.6667, 0.3333, 0.0684], ["N", 0.8333, 0.6667, 0.0684], ["N", 0.8333, 0.1667, 0.0684], ["Ga", 0.0, 0.5, 0.1098], ["Ga", 0.1667, 0.8333, 0.1098], ["Ga", 0.0, 0.0, 0.1098], ["Ga", 0.1667, 0.3333, 0.1098], ["Ga", 0.3333, 0.6667, 0.1098], ["Ga", 0.3333, 0.1667, 0.1098], ["Ga", 0.5, 0.5, 0.1098], ["Ga", 0.6667, 0.8333, 0.1098], ["Ga", 0.5, 0.0, 0.1098], ["Ga", 0.6667, 0.3333, 0.1098], ["Ga", 0.8333, 0.6667, 0.1098], ["Ga", 0.8333, 0.1667, 0.1098], ["N", 0.1667, 0.6667, 0.1233], ["N", 0.3333, 1.0, 0.1233], ["N", 0.1667, 0.1667, 0.1233], ["N", 0.3333, 0.5, 0.1233], ["N", 0.5, 0.8333, 0.1233], ["N", 0.5, 0.3333, 0.1233], ["N", 0.6667, 0.6667, 0.1233], ["N", 0.8333, 1.0, 0.1233], ["N", 0.6667, 0.1667, 0.1233], ["N", 0.8333, 0.5, 0.1233], ["N", 0.0, 0.8333, 0.1233], ["N", 1.0, 0.3333, 0.1233], ["Ga", 0.1667, 0.6667, 0.1647], ["Ga", 0.3333, 1.0, 0.1647], ["Ga", 0.1667, 0.1667, 0.1647], ["Ga", 0.3333, 0.5, 0.1647], ["Ga", 0.5, 0.8333, 0.1647], ["Ga", 0.5, 0.3333, 0.1647], ["Ga", 0.6667, 0.6667, 0.1647], ["Ga", 0.8333, 1.0, 0.1647], ["Ga", 0.6667, 0.1667, 0.1647], ["Ga", 0.8333, 0.5, 0.1647], ["Ga", 0.0, 0.8333, 0.1647], ["Ga", 1.0, 0.3333, 0.1647], ["N", 0.0, 0.5, 0.1782], ["N", 0.1667, 0.8333, 0.1782], ["N", 0.0, 0.0, 0.1782], ["N", 0.1667, 0.3333, 0.1782], ["N", 0.3333, 0.6667, 0.1782], ["N", 0.3333, 0.1667, 0.1782], ["N", 0.5, 0.5, 0.1782], ["N", 0.6667, 0.8333, 0.1782], ["N", 0.5, 0.0, 0.1782], ["N", 0.6667, 0.3333, 0.1782], ["N", 0.8333, 0.6667, 0.1782], ["N", 0.8333, 0.1667, 0.1782], ["Ga", 0.0, 0.5, 0.2196], ["Ga", 0.1667, 0.8333, 0.2196], ["Ga", 0.0, 0.0, 0.2196], ["Ga", 0.1667, 0.3333, 0.2196], ["Ga", 0.3333, 0.6667, 0.2196], ["Ga", 0.3333, 0.1667, 0.2196], ["Ga", 0.5, 0.5, 0.2196], ["Ga", 0.6667, 0.8333, 0.2196], ["Ga", 0.5, 0.0, 0.2196], ["Ga", 0.6667, 0.3333, 0.2196], ["Ga", 0.8333, 0.6667, 0.2196], ["Ga", 0.8333, 0.1667, 0.2196], ["N", 0.1667, 0.6667, 0.2331], ["N", 0.3333, 1.0, 0.2331], ["N", 0.1667, 0.1667, 0.2331], ["N", 0.3333, 0.5, 0.2331], ["N", 0.5, 0.8333, 0.2331], ["N", 0.5, 0.3333, 0.2331], ["N", 0.6667, 0.6667, 0.2331], ["N", 0.8333, 1.0, 0.2331], ["N", 0.6667, 0.1667, 0.2331], ["N", 0.8333, 0.5, 0.2331], ["N", 0.0, 0.8333, 0.2331], ["N", 1.0, 0.3333, 0.2331], ["H", 0.3333, 1.0, 0.2547], ["H", 0.1667, 0.1667, 0.2547], ["H", 0.3333, 0.5, 0.2547], ["H", 0.5, 0.8333, 0.2547], ["H", 0.6667, 0.6667, 0.2547], ["H", 0.6667, 0.1667, 0.2547], ["H", 0.8333, 0.5, 0.2547], ["H", 0.0, 0.8333, 0.2547], ["H", 1.0, 0.3333, 0.2547], ["N", 0.9712, 0.4651, 0.9569], ["Nb", 0.3059, 0.693, 0.7268], ["Nb", 0.5705, 0.0856, 0.8835], ["O", 0.3124, 0.6406, 0.9598], ["O", 0.2069, 0.494, 0.9069], ["O", 0.1038, 0.8109, 0.6808], ["Hf", 0.2464, 0.0394, 0.8743], ["N", 0.0189, 0.8738, 0.871], ["O", 0.1477, 0.3238, 0.6292], ["O", 0.0284, 0.5457, 0.688], ["O", 0.0961, 0.2378, 0.785], ["O", 0.6663, 0.6395, 0.7951], ["O", 0.674, 0.0811, 0.9163], ["Hf", 0.6118, 0.447, 0.6656], ["O", 0.2562, 0.5058, 0.7358], ["O", 0.4627, 0.4235, 0.8657], ["O", 0.3232, 0.4871, 0.6793], ["N", 0.0314, 0.6832, 0.9094], ["Hf", 0.9971, 0.814, 0.9365], ["O", 0.9933, 0.0201, 0.961], ["O", 0.438, 0.6049, 0.7939], ["Nb", 0.9675, 0.6164, 0.7222], ["O", 0.7839, 0.5467, 0.875], ["Hf", 0.7605, 0.2833, 0.9369], ["O", 0.4841, 0.0273, 0.9623], ["N", 0.3405, 0.7295, 0.6886], ["O", 0.3454, 0.3638, 0.8136], ["O", 0.3684, 0.9862, 0.9033], ["O", 0.1672, 0.2056, 0.6813], ["Nb", 0.3324, 0.0134, 0.9428], ["O", 0.4517, 0.4998, 0.6346], ["O", 0.6887, 0.2149, 0.8583], ["Nb", 0.9693, 0.6793, 0.8708], ["O", 0.1593, 0.73, 0.7347], ["O", 0.6254, 0.7083, 0.8471], ["O", 0.0045, 0.9568, 0.7847], ["O", 0.0796, 0.2053, 0.7303], ["O", 0.9166, 0.4611, 0.8027], ["O", 0.8997, 0.6391, 0.7587], ["Hf", 0.9315, 0.0707, 0.7644], ["O", 0.0574, 0.0084, 0.6295], ["O", 0.0271, 0.5226, 0.6344], ["Hf", 0.969, 0.1095, 0.6957], ["O", 0.204, 0.993, 0.8312], ["O", 0.1003, 0.3549, 0.856], ["O", 0.4637, 0.7927, 0.751], ["O", 0.6639, 0.335, 0.9631], ["O", 0.1004, 0.6351, 0.8531], ["O", 0.6345, 0.6777, 0.7387], ["Nb", 0.0528, 0.5221, 0.922], ["O", 0.3578, 0.3558, 0.7524], ["Nb", 0.5543, 0.7738, 0.8753], ["Nb", 0.5921, 0.7446, 0.7701], ["Nb", 0.2884, 0.3268, 0.6503], ["O", 0.3272, 0.6803, 0.6343], ["Nb", 0.2728, 0.3877, 0.8771], ["O", 0.6221, 0.626, 0.6752], ["O", 0.9288, 0.7146, 0.8239], ["N", 0.182, 0.8612, 0.9599], ["O", 0.8485, 0.9693, 0.7268], ["O", 0.8725, 0.8702, 0.9161], ["O", 0.4876, 0.5188, 0.9622], ["O", 0.9115, 0.9172, 0.6777], ["Hf", 0.2848, 0.3548, 0.7134], ["O", 0.1721, 0.0272, 0.9168], ["O", 0.8416, 0.6564, 0.7038], ["O", 0.9018, 0.3843, 0.9038], ["Nb", 0.8824, 0.3637, 0.6593], ["Hf", 0.1737, 0.6883, 0.6604], ["O", 0.1788, 0.5044, 0.7985], ["Nb", 0.8443, 0.3472, 0.771], ["Hf", 0.612, 0.358, 0.8665], ["Nb", 0.4828, 0.6911, 0.6621], ["O", 0.6663, 0.8527, 0.9611], ["O", 0.4332, 0.3355, 0.6866], ["Nb", 0.0187, 0.9155, 0.822], ["O", 0.6094, 0.2667, 0.9056], ["N", 0.7983, 0.2629, 0.6271], ["Hf", 0.7448, 0.7768, 0.7039], ["O", 0.3174, 0.3517, 0.9153], ["O", 0.4438, 0.1565, 0.8628], ["O", 0.6061, 0.8275, 0.6881], ["O", 0.4844, 0.8941, 0.8665], ["O", 0.3423, 0.216, 0.6306], ["N", 0.3492, 0.5696, 0.8521], ["O", 0.1924, 0.1868, 0.8712], ["Nb", 0.3673, 0.5348, 0.9386], ["O", 0.8669, 0.7031, 0.6336], ["O", 0.4887, 0.6645, 0.9089], ["Nb", 0.1704, 0.5237, 0.837], ["Nb", 0.2652, 0.3939, 0.7815], ["O", 0.3106, 0.1631, 0.9614], ["Hf", 0.7883, 0.9913, 0.9352], ["Nb", 0.5157, 0.5367, 0.8253], ["O", 0.8622, 0.6917, 0.9627], ["Nb", 0.9291, 0.9938, 0.8811], ["O", 0.603, 0.7953, 0.6323], ["O", 0.7377, 0.9097, 0.7809], ["O", 0.6903, 0.365, 0.7732], ["O", 0.9881, 0.1391, 0.9102], ["O", 0.6324, 0.448, 0.8264], ["O", 0.7417, 0.3824, 0.6777], ["Hf", 0.1526, 0.1819, 0.9383], ["O", 0.9224, 0.4326, 0.7362], ["O", 0.9077, 0.2322, 0.6805], ["N", 0.7336, 0.9271, 0.8856], ["O", 0.8253, 0.1716, 0.7712], ["Hf", 0.7978, 0.5615, 0.7951], ["O", 0.9312, 0.0074, 0.8399], ["O", 0.1933, 0.352, 0.9613], ["Nb", 0.0099, 0.8531, 0.652], ["O", 0.1591, 0.8222, 0.6307], ["O", 0.6451, 0.4318, 0.6257], ["O", 0.8238, 0.1609, 0.9604]]}, "structure_after_r2scan": {"lattice_angstrom": [[9.567, 5.524, 0.0], [-9.567, 5.524, 0.0], [0.0, 0.0, 47.305]], "sites_fractional": [["Ga", 0.0006, 0.4954, 0.595], ["Ga", 0.1658, 0.8277, 0.5922], ["Ga", 0.0043, 0.9989, 0.5925], ["Ga", 0.1631, 0.3311, 0.591], ["Ga", 0.3322, 0.6629, 0.5945], ["Ga", 0.3338, 0.1699, 0.5925], ["Ga", 0.4975, 0.4976, 0.5939], ["Ga", 0.6628, 0.8287, 0.595], ["Ga", 0.5005, 0.0006, 0.5866], ["Ga", 0.6651, 0.3378, 0.5963], ["Ga", 0.8338, 0.6633, 0.5928], ["Ga", 0.8311, 0.1686, 0.5953], ["N", 0.1669, 0.6624, 0.5798], ["N", 0.3312, 0.9994, 0.5802], ["N", 0.1664, 0.1654, 0.5784], ["N", 0.3324, 0.4998, 0.5792], ["N", 0.4982, 0.8318, 0.5797], ["N", 0.5007, 0.3349, 0.5792], ["N", 0.6665, 0.6644, 0.5806], ["N", 0.8318, 0.998, 0.582], ["N", 0.6639, 0.1703, 0.5797], ["N", 0.8355, 0.4977, 0.5806], ["N", 0.0002, 0.8299, 0.5787], ["N", 0.9976, 0.3313, 0.5791], ["Ga", 0.1663, 0.665, 0.5387], ["Ga", 0.3316, 0.0002, 0.5377], ["Ga", 0.1666, 0.1667, 0.5378], ["Ga", 0.3335, 0.5001, 0.5384], ["Ga", 0.4995, 0.8312, 0.5379], ["Ga", 0.501, 0.3344, 0.5386], ["Ga", 0.6665, 0.6659, 0.5389], ["Ga", 0.8331, 0.0001, 0.5395], ["Ga", 0.6682, 0.1697, 0.5382], ["Ga", 0.834, 0.4993, 0.5391], ["Ga", 0.9995, 0.8326, 0.538], ["Ga", 0.9997, 0.3338, 0.5384], ["N", 0.0, 0.5, 0.5247], ["N", 0.1667, 0.8333, 0.5247], ["N", 0.0, 0.0, 0.5247], ["N", 0.1667, 0.3333, 0.5247], ["N", 0.3333, 0.6667, 0.5247], ["N", 0.3333, 0.1667, 0.5247], ["N", 0.5, 0.5, 0.5247], ["N", 0.6667, 0.8333, 0.5247], ["N", 0.5, 0.0, 0.5247], ["N", 0.6667, 0.3333, 0.5247], ["N", 0.8333, 0.6667, 0.5247], ["N", 0.8333, 0.1667, 0.5247], ["Ga", 0.0, 0.5, 0.4833], ["Ga", 0.1667, 0.8333, 0.4833], ["Ga", 0.0, 0.0, 0.4833], ["Ga", 0.1667, 0.3333, 0.4833], ["Ga", 0.3333, 0.6667, 0.4833], ["Ga", 0.3333, 0.1667, 0.4833], ["Ga", 0.5, 0.5, 0.4833], ["Ga", 0.6667, 0.8333, 0.4833], ["Ga", 0.5, 0.0, 0.4833], ["Ga", 0.6667, 0.3333, 0.4833], ["Ga", 0.8333, 0.6667, 0.4833], ["Ga", 0.8333, 0.1667, 0.4833], ["N", 0.1667, 0.6667, 0.4698], ["N", 0.3333, 1.0, 0.4698], ["N", 0.1667, 0.1667, 0.4698], ["N", 0.3333, 0.5, 0.4698], ["N", 0.5, 0.8333, 0.4698], ["N", 0.5, 0.3333, 0.4698], ["N", 0.6667, 0.6667, 0.4698], ["N", 0.8333, 1.0, 0.4698], ["N", 0.6667, 0.1667, 0.4698], ["N", 0.8333, 0.5, 0.4698], ["N", 0.0, 0.8333, 0.4698], ["N", 1.0, 0.3333, 0.4698], ["Ga", 0.1667, 0.6667, 0.4284], ["Ga", 0.3333, 1.0, 0.4284], ["Ga", 0.1667, 0.1667, 0.4284], ["Ga", 0.3333, 0.5, 0.4284], ["Ga", 0.5, 0.8333, 0.4284], ["Ga", 0.5, 0.3333, 0.4284], ["Ga", 0.6667, 0.6667, 0.4284], ["Ga", 0.8333, 1.0, 0.4284], ["Ga", 0.6667, 0.1667, 0.4284], ["Ga", 0.8333, 0.5, 0.4284], ["Ga", 0.0, 0.8333, 0.4284], ["Ga", 1.0, 0.3333, 0.4284], ["N", 0.0, 0.5, 0.4149], ["N", 0.1667, 0.8333, 0.4149], ["N", 0.0, 0.0, 0.4149], ["N", 0.1667, 0.3333, 0.4149], ["N", 0.3333, 0.6667, 0.4149], ["N", 0.3333, 0.1667, 0.4149], ["N", 0.5, 0.5, 0.4149], ["N", 0.6667, 0.8333, 0.4149], ["N", 0.5, 0.0, 0.4149], ["N", 0.6667, 0.3333, 0.4149], ["N", 0.8333, 0.6667, 0.4149], ["N", 0.8333, 0.1667, 0.4149], ["Ga", 0.0, 0.5, 0.3735], ["Ga", 0.1667, 0.8333, 0.3735], ["Ga", 0.0, 0.0, 0.3735], ["Ga", 0.1667, 0.3333, 0.3735], ["Ga", 0.3333, 0.6667, 0.3735], ["Ga", 0.3333, 0.1667, 0.3735], ["Ga", 0.5, 0.5, 0.3735], ["Ga", 0.6667, 0.8333, 0.3735], ["Ga", 0.5, 0.0, 0.3735], ["Ga", 0.6667, 0.3333, 0.3735], ["Ga", 0.8333, 0.6667, 0.3735], ["Ga", 0.8333, 0.1667, 0.3735], ["N", 0.1667, 0.6667, 0.36], ["N", 0.3333, 1.0, 0.36], ["N", 0.1667, 0.1667, 0.36], ["N", 0.3333, 0.5, 0.36], ["N", 0.5, 0.8333, 0.36], ["N", 0.5, 0.3333, 0.36], ["N", 0.6667, 0.6667, 0.36], ["N", 0.8333, 1.0, 0.36], ["N", 0.6667, 0.1667, 0.36], ["N", 0.8333, 0.5, 0.36], ["N", 0.0, 0.8333, 0.36], ["N", 1.0, 0.3333, 0.36], ["H", 0.3333, 1.0, 0.3384], ["H", 0.1667, 0.1667, 0.3384], ["H", 0.3333, 0.5, 0.3384], ["H", 0.5, 0.8333, 0.3384], ["H", 0.6667, 0.6667, 0.3384], ["H", 0.6667, 0.1667, 0.3384], ["H", 0.8333, 0.5, 0.3384], ["H", 0.0, 0.8333, 0.3384], ["H", 1.0, 0.3333, 0.3384], ["Ga", 0.9958, 0.496, 0.9967], ["Ga", 0.1686, 0.835, 0.9997], ["Ga", 0.9994, 0.0026, 0.0005], ["Ga", 0.1704, 0.3383, 1.0], ["Ga", 0.3313, 0.6658, 0.9993], ["Ga", 0.334, 0.1688, 0.0013], ["Ga", 0.503, 0.5022, 0.0012], ["Ga", 0.6666, 0.8331, 0.9995], ["Ga", 0.503, 0.0037, 0.0013], ["Ga", 0.6683, 0.3353, 0.0004], ["Ga", 0.8378, 0.6688, 0.9996], ["Ga", 0.8348, 0.1665, 1.0], ["N", 0.1638, 0.6642, 0.012], ["N", 0.3347, 0.0022, 0.0142], ["N", 0.1674, 0.1698, 0.0136], ["N", 0.3358, 0.5032, 0.014], ["N", 0.4983, 0.8327, 0.0127], ["N", 0.5005, 0.3346, 0.0137], ["N", 0.6703, 0.6687, 0.0132], ["N", 0.8325, 0.9998, 0.0138], ["N", 0.6699, 0.1682, 0.0141], ["N", 0.8359, 0.5018, 0.0134], ["N", 0.0039, 0.8384, 0.0136], ["N", 0.0019, 0.3341, 0.0128], ["Ga", 0.1656, 0.6657, 0.0539], ["Ga", 0.3331, 0.9999, 0.0551], ["Ga", 0.1665, 0.1672, 0.0549], ["Ga", 0.3334, 0.5004, 0.055], ["Ga", 0.4996, 0.8329, 0.0545], ["Ga", 0.5004, 0.3335, 0.055], ["Ga", 0.6679, 0.6673, 0.0546], ["Ga", 0.8332, 0.0002, 0.0548], ["Ga", 0.6675, 0.1671, 0.055], ["Ga", 0.8345, 0.5006, 0.0544], ["Ga", 0.0006, 0.8341, 0.0547], ["Ga", 0.0002, 0.3339, 0.0542], ["N", 0.0, 0.5, 0.0684], ["N", 0.1667, 0.8333, 0.0684], ["N", 0.0, 0.0, 0.0684], ["N", 0.1667, 0.3333, 0.0684], ["N", 0.3333, 0.6667, 0.0684], ["N", 0.3333, 0.1667, 0.0684], ["N", 0.5, 0.5, 0.0684], ["N", 0.6667, 0.8333, 0.0684], ["N", 0.5, 0.0, 0.0684], ["N", 0.6667, 0.3333, 0.0684], ["N", 0.8333, 0.6667, 0.0684], ["N", 0.8333, 0.1667, 0.0684], ["Ga", 0.0, 0.5, 0.1098], ["Ga", 0.1667, 0.8333, 0.1098], ["Ga", 0.0, 0.0, 0.1098], ["Ga", 0.1667, 0.3333, 0.1098], ["Ga", 0.3333, 0.6667, 0.1098], ["Ga", 0.3333, 0.1667, 0.1098], ["Ga", 0.5, 0.5, 0.1098], ["Ga", 0.6667, 0.8333, 0.1098], ["Ga", 0.5, 0.0, 0.1098], ["Ga", 0.6667, 0.3333, 0.1098], ["Ga", 0.8333, 0.6667, 0.1098], ["Ga", 0.8333, 0.1667, 0.1098], ["N", 0.1667, 0.6667, 0.1233], ["N", 0.3333, 1.0, 0.1233], ["N", 0.1667, 0.1667, 0.1233], ["N", 0.3333, 0.5, 0.1233], ["N", 0.5, 0.8333, 0.1233], ["N", 0.5, 0.3333, 0.1233], ["N", 0.6667, 0.6667, 0.1233], ["N", 0.8333, 1.0, 0.1233], ["N", 0.6667, 0.1667, 0.1233], ["N", 0.8333, 0.5, 0.1233], ["N", 0.0, 0.8333, 0.1233], ["N", 1.0, 0.3333, 0.1233], ["Ga", 0.1667, 0.6667, 0.1647], ["Ga", 0.3333, 1.0, 0.1647], ["Ga", 0.1667, 0.1667, 0.1647], ["Ga", 0.3333, 0.5, 0.1647], ["Ga", 0.5, 0.8333, 0.1647], ["Ga", 0.5, 0.3333, 0.1647], ["Ga", 0.6667, 0.6667, 0.1647], ["Ga", 0.8333, 1.0, 0.1647], ["Ga", 0.6667, 0.1667, 0.1647], ["Ga", 0.8333, 0.5, 0.1647], ["Ga", 0.0, 0.8333, 0.1647], ["Ga", 1.0, 0.3333, 0.1647], ["N", 0.0, 0.5, 0.1782], ["N", 0.1667, 0.8333, 0.1782], ["N", 0.0, 0.0, 0.1782], ["N", 0.1667, 0.3333, 0.1782], ["N", 0.3333, 0.6667, 0.1782], ["N", 0.3333, 0.1667, 0.1782], ["N", 0.5, 0.5, 0.1782], ["N", 0.6667, 0.8333, 0.1782], ["N", 0.5, 0.0, 0.1782], ["N", 0.6667, 0.3333, 0.1782], ["N", 0.8333, 0.6667, 0.1782], ["N", 0.8333, 0.1667, 0.1782], ["Ga", 0.0, 0.5, 0.2196], ["Ga", 0.1667, 0.8333, 0.2196], ["Ga", 0.0, 0.0, 0.2196], ["Ga", 0.1667, 0.3333, 0.2196], ["Ga", 0.3333, 0.6667, 0.2196], ["Ga", 0.3333, 0.1667, 0.2196], ["Ga", 0.5, 0.5, 0.2196], ["Ga", 0.6667, 0.8333, 0.2196], ["Ga", 0.5, 0.0, 0.2196], ["Ga", 0.6667, 0.3333, 0.2196], ["Ga", 0.8333, 0.6667, 0.2196], ["Ga", 0.8333, 0.1667, 0.2196], ["N", 0.1667, 0.6667, 0.2331], ["N", 0.3333, 1.0, 0.2331], ["N", 0.1667, 0.1667, 0.2331], ["N", 0.3333, 0.5, 0.2331], ["N", 0.5, 0.8333, 0.2331], ["N", 0.5, 0.3333, 0.2331], ["N", 0.6667, 0.6667, 0.2331], ["N", 0.8333, 1.0, 0.2331], ["N", 0.6667, 0.1667, 0.2331], ["N", 0.8333, 0.5, 0.2331], ["N", 0.0, 0.8333, 0.2331], ["N", 1.0, 0.3333, 0.2331], ["H", 0.3333, 1.0, 0.2547], ["H", 0.1667, 0.1667, 0.2547], ["H", 0.3333, 0.5, 0.2547], ["H", 0.5, 0.8333, 0.2547], ["H", 0.6667, 0.6667, 0.2547], ["H", 0.6667, 0.1667, 0.2547], ["H", 0.8333, 0.5, 0.2547], ["H", 0.0, 0.8333, 0.2547], ["H", 1.0, 0.3333, 0.2547], ["N", 0.9794, 0.4634, 0.9569], ["Nb", 0.3118, 0.6675, 0.7261], ["Nb", 0.5822, 0.0746, 0.8825], ["O", 0.3234, 0.6372, 0.9596], ["O", 0.2187, 0.4866, 0.907], ["O", 0.085, 0.7612, 0.6818], ["Hf", 0.2587, 0.0315, 0.8736], ["N", 0.0266, 0.8611, 0.8713], ["O", 0.1568, 0.3131, 0.63], ["O", 0.0476, 0.515, 0.688], ["O", 0.1065, 0.2311, 0.7841], ["O", 0.6803, 0.6256, 0.7925], ["O", 0.6835, 0.0741, 0.916], ["Hf", 0.6511, 0.4338, 0.672], ["O", 0.2748, 0.483, 0.737], ["O", 0.4831, 0.4198, 0.8648], ["O", 0.3413, 0.4667, 0.6802], ["N", 0.042, 0.6687, 0.9082], ["Hf", 0.0081, 0.8009, 0.9343], ["O", 0.9986, 0.0276, 0.961], ["O", 0.4554, 0.5995, 0.7932], ["Nb", 0.9758, 0.5965, 0.7185], ["O", 0.7993, 0.5329, 0.8732], ["Hf", 0.7652, 0.2758, 0.9361], ["O", 0.4903, 0.0223, 0.9624], ["N", 0.3479, 0.7047, 0.6878], ["O", 0.3612, 0.3609, 0.8137], ["O", 0.3801, 0.9829, 0.9034], ["O", 0.1955, 0.1896, 0.6813], ["Nb", 0.3401, 0.0083, 0.9426], ["O", 0.4535, 0.4918, 0.6321], ["O", 0.7024, 0.2026, 0.8575], ["Nb", 0.9833, 0.669, 0.8693], ["O", 0.1671, 0.7056, 0.7332], ["O", 0.64, 0.7006, 0.8452], ["O", 0.021, 0.9472, 0.7847], ["O", 0.1041, 0.1748, 0.7311], ["O", 0.9324, 0.4521, 0.7998], ["O", 0.908, 0.6271, 0.7538], ["Hf", 0.945, 0.0555, 0.7634], ["O", 0.0505, 0.9853, 0.6296], ["O", 0.0227, 0.5008, 0.6343], ["Hf", 0.9965, 0.0853, 0.6963], ["O", 0.2133, 0.9778, 0.8313], ["O", 0.1228, 0.3498, 0.8553], ["O", 0.4727, 0.7753, 0.7486], ["O", 0.6694, 0.3282, 0.9625], ["O", 0.1175, 0.6306, 0.8518], ["O", 0.6419, 0.6565, 0.7374], ["Nb", 0.0601, 0.5084, 0.9217], ["O", 0.3739, 0.3335, 0.7542], ["Nb", 0.5599, 0.7589, 0.8738], ["Nb", 0.6032, 0.7324, 0.7683], ["Nb", 0.3027, 0.3207, 0.6501], ["O", 0.3294, 0.6622, 0.6337], ["Nb", 0.2938, 0.3845, 0.8765], ["O", 0.6269, 0.6081, 0.6727], ["O", 0.9401, 0.7024, 0.8222], ["N", 0.1885, 0.8559, 0.9594], ["O", 0.863, 0.9467, 0.7265], ["O", 0.8826, 0.8647, 0.9169], ["O", 0.4955, 0.5123, 0.9621], ["O", 0.9261, 0.8882, 0.6791], ["Hf", 0.3107, 0.3331, 0.7144], ["O", 0.1802, 0.0191, 0.9165], ["O", 0.8205, 0.6004, 0.699], ["O", 0.9111, 0.3687, 0.9036], ["Nb", 0.8973, 0.3286, 0.6612], ["Hf", 0.1774, 0.6616, 0.6602], ["O", 0.1984, 0.5002, 0.798], ["Nb", 0.8564, 0.3319, 0.769], ["Hf", 0.625, 0.3466, 0.8648], ["Nb", 0.4943, 0.6758, 0.6615], ["O", 0.6745, 0.8486, 0.9611], ["O", 0.4676, 0.3287, 0.6907], ["Nb", 0.0287, 0.9031, 0.8219], ["O", 0.6202, 0.2599, 0.9043], ["N", 0.8159, 0.2127, 0.6318], ["Hf", 0.7483, 0.7523, 0.7026], ["O", 0.329, 0.3451, 0.9151], ["O", 0.4572, 0.144, 0.8613], ["O", 0.6177, 0.8115, 0.688], ["O", 0.4913, 0.8818, 0.8667], ["O", 0.3465, 0.201, 0.6307], ["N", 0.3681, 0.5695, 0.8518], ["O", 0.2197, 0.1866, 0.8703], ["Nb", 0.3765, 0.5302, 0.9384], ["O", 0.8649, 0.6852, 0.6321], ["O", 0.4974, 0.6502, 0.9077], ["Nb", 0.1886, 0.5184, 0.8363], ["Nb", 0.2784, 0.3828, 0.7805], ["O", 0.3156, 0.1571, 0.9613], ["Hf", 0.7989, 0.9863, 0.9356], ["Nb", 0.5362, 0.5299, 0.8236], ["O", 0.876, 0.6905, 0.9621], ["Nb", 0.9335, 0.98, 0.8809], ["O", 0.6085, 0.7892, 0.6319], ["O", 0.7502, 0.894, 0.7803], ["O", 0.7049, 0.3557, 0.7706], ["O", 0.9991, 0.1315, 0.9084], ["O", 0.6514, 0.4381, 0.8246], ["O", 0.7577, 0.3372, 0.6818], ["Hf", 0.1619, 0.1772, 0.9374], ["O", 0.939, 0.42, 0.7349], ["O", 0.9386, 0.2122, 0.6842], ["N", 0.7384, 0.9126, 0.8851], ["O", 0.8359, 0.1553, 0.7688], ["Hf", 0.8131, 0.5505, 0.792], ["O", 0.9434, 0.9978, 0.8399], ["O", 0.2003, 0.3476, 0.9606], ["Nb", 0.0116, 0.8273, 0.6508], ["O", 0.1661, 0.8096, 0.6315], ["O", 0.6548, 0.3895, 0.6323], ["O", 0.828, 0.1564, 0.9604]]}, "definitions": "The barrier for holes is the channel's valence edge less the insulator's, and that for electrons is the insulator's conduction edge less the channel's. By our own rule, the glass's valence edge passes over one filled level for every 20 anions, which in oxides usually puts it 0.2 to 0.7 eV under the highest, and with nitrogen can put it further. Its conduction edge passes over up to as many empty levels that are spread over fewer than ten atoms.", "run_times": ["r²SCAN and HSE06 on the channel's crystal (4 atoms): 11 s on 16 vCPUs (Intel Xeon).", "melt, quench and vibrations of the glass with PET-MAD, 6 runs (102 atoms): 1,365 to 2,168 s each on 4 vCPUs (AMD EPYC, Intel Xeon).", "r²SCAN relaxation of the glass in the DFT code, 6 runs (102 atoms): 364 to 1,121 s each on 16 vCPUs (AMD EPYC, Intel Xeon).", "levels of the glass in the DFT code, once with HSE06 and twice with dielectric-dependent PBE0, 6 runs (102 atoms): 673 to 873 s each on 16 vCPUs (Intel Xeon).", "melt and quench of the insulator on the channel with PET-MAD, 10 runs (282 atoms): 550 to 1,756 s each on 16 vCPUs (AMD EPYC, Intel Xeon).", "r²SCAN relaxation of the stack in the DFT code, 10 runs (372 atoms): 500 to 2,485 s each on 16 vCPUs (AMD EPYC, Intel Xeon)."]}